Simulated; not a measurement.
{"step": "CCH2CHC* + O* → CCHCHC* + OH*", "face": "Ir(111)", "about": "Part of a network of reactions for the thermal atomic layer deposition of Ir on itself. The slab was cut from the crystal at rev-vdW-DF2's lattice (a = 3.859 Å), and is 11.1 Å thick, with its lowest 67% of atoms held. In rev-vdW-DF2's tests of this slab with Cl, CO and an adatom, a finer k-mesh than the energies' moved an energy of adsorption by up to 0.02 eV (1.0%), a wider cell (where the site was the same) by 0.05 eV (2.3%), and more held layers by 0.06 eV (2.9%), where the percentages are of those energies' mean size.", "method": "Plane-wave PAW DFT in our DFT code. rev-vdW-DF2 made the structures and vibrations, from starts that learned potentials proposed, and r²SCAN+rVV10, optB88-vdW and RPBE are single points on those structures. optB88-vdW is close kin to rev-vdW-DF2, so their agreement shows little, and RPBE has no dispersion, so it binds large fragments too weakly. A star marks what is adsorbed. Each fragment is alone in its cell on a clean face, where a film that grows is crowded and rough. Energies are electronic, with no zero-point energy unless they say so. The slab is Ir96, with its lowest 64 atoms held, in a cell of 1.03 nm² by 27.5 Å, with a dipole correction. Its k-mesh is 2×2 shifted for structures and 3×3 shifted for energies, which are extrapolated from a Gaussian smearing of 0.2 eV. Each energy had a search for lower electronic states. rev-vdW-DF2's also tested for a magnet, and the other methods have spin only where it found one. Wavenumbers are with the slab held still, so by the reduced mass the stretch of a bond to one of its atoms is too low, by up to about half where that atom is much the lighter. Reactants and products are each at their lowest found, and apart, from runs that aren't among those timed here. Atoms count as bonded within 1.22 times the sum of their covalent radii plus 0.1 Å, and hollows of different stacking aren't told apart.", "search": "The learned potential PET-MAD began 18 scans and 40 guesses with the bonds half made, and refined the lowest, which it also tried at 24 other places. Another learned potential climbed from 32 copies of the lowest tops. DFT tried 4 of the lowest paths, and a lower one may exist. Moves between sites and conformers are taken to be faster than the step. One calculator jumped between all these structures, which is the likely cause of any warning on its trajectory's energy.", "known_errors": ["Against 15 barriers of small molecules on Ru, Rh, Ir and NiAl, derived from measurements (three are those of functionals that match molecular beams, one of them RPBE), the mean absolute error was 0.41 eV (46% of the mean size) in rev-vdW-DF2, 0.50 (55%) in r²SCAN+rVV10, 0.35 (39%) in optB88-vdW and 0.16 (18%) in RPBE. On average rev-vdW-DF2 put the 7 from the gas 0.56 eV (77%) too low, the 5 splittings on the surface 0.29 eV (31%) too low and the 3 recombinations 0.28 eV (22%) too high. In rev-vdW-DF2, 29 differences between them of over 0.2 eV (0.87 on average) were 58% off, and 86% had the right sign. So rev-vdW-DF2 missed our pass mark (0.2 eV and 25%, with differences under 50% off and 85% right in sign). RPBE met it. Trends between faces are barely tested. No measured case had a halogen, a precursor or a large ligand, or was on Mo or a silicide.", "A random 162 steps were searched again on PET-MAD alone, about three times as hard and from another seed. In rev-vdW-DF2 its top was over 0.1 eV lower (about 14% of a typical barrier) in 24, and that much higher in 11. Only 10 of the lower ones were converged saddles that lead to the products, and those were at most 0.5 eV lower.", "As a test of the program alone, VASP made r²SCAN+rVV10 single points on the same structures for 1099 steps of smaller fragments without spin. Its barriers differed from our DFT code's by a mean 0.004 eV (0.6% of their mean size), and by at most 0.03."], "outcome": "The top is a saddle that was converged on DFT's forces, with a negative curvature along its mode. DFT relaxations from its two sides gave the structures before and after it. Those could stop at 0.05 eV/Å, so either may be a shelf and no true minimum.", "top_above_the_reactants_eV": {"rev-vdW-DF2": 1.51, "r²SCAN+rVV10": 1.64, "optB88-vdW": 1.52, "RPBE": 1.58, "range": "0.13 eV, 8% of their mean size (0.13 eV without RPBE)"}, "reaction_energy_eV": {"rev-vdW-DF2": 0.12, "r²SCAN+rVV10": 0.06, "optB88-vdW": 0.17, "RPBE": 0.18, "range": "0.12 eV, 91% of their mean size (0.11 eV without RPBE)", "signs": "agree"}, "rates": {"about": "By transition-state theory, at kT/h over the highest in free energy of the top and the two sides, with no tunnelling, diffusion or count of equivalent paths. Where two fragments meet, a constant is per site, and is to be multiplied by both coverages. The adsorbate's atoms vibrate harmonically on a rigid slab, with imaginary modes and those under 50 cm⁻¹ raised to that, which understates the entropy of what is loosely bound.", "°C": [200, 300, 400], "forward": {"rev-vdW-DF2_zero_point_change_to_the_top_eV": -0.18, "rev-vdW-DF2_prefactor_over_the_top_at_300_°C_per_s": "1.5e+13", "log10_rate_constant_per_s": {"rev-vdW-DF2": [-1.0, 1.5, 3.3], "r²SCAN+rVV10": [-2.4, 0.4, 2.3], "optB88-vdW": [-1.2, 1.4, 3.2], "RPBE": [-1.8, 0.9, 2.8], "range": [1.4, 1.1, 1.0], "range_without_RPBE": [1.4, 1.1, 1.0]}}, "backward": {"rev-vdW-DF2_zero_point_change_to_the_top_eV": -0.16, "rev-vdW-DF2_prefactor_over_the_top_at_300_°C_per_s": "8.6e+12", "log10_rate_constant_per_s": {"rev-vdW-DF2": [-0.2, 2.2, 3.8], "r²SCAN+rVV10": [-2.2, 0.5, 2.3], "optB88-vdW": [0.2, 2.5, 4.1], "RPBE": [-0.3, 2.1, 3.7], "range": [2.4, 2.0, 1.8], "range_without_RPBE": [2.4, 2.0, 1.8]}}}, "in_rev-vdW-DF2": {"apart": {"CCH2CHC*": "C to 3 Ir (×2); C to 1 Ir", "O*": "O to 3 Ir", "CCHCHC*": "C to 3 Ir (×2); C to 1 Ir (×2)", "OH*": "O to 2 Ir"}, "along_the_path": {"before": {"eV_against_the_top_on_the_structures_mesh": -1.26, "parting_C4–H6_Å": 1.1, "forming_H6–O8_Å": 2.55, "bonded": "C to 3 Ir (×2); C to 1 Ir; O to 3 Ir"}, "top": {"eV_against_the_top_on_the_structures_mesh": 0.0, "parting_C4–H6_Å": 1.42, "forming_H6–O8_Å": 1.26, "bonded": "C to 3 Ir (×2); O to 2 Ir"}, "after": {"eV_against_the_top_on_the_structures_mesh": -1.02, "parting_C4–H6_Å": 2.54, "forming_H6–O8_Å": 0.98, "bonded": "C to 3 Ir (×2); O to 2 Ir"}}, "at_the_top": {"bonds_to_the_slab_Å": {"C1–Ir(s)": [2.01, 2.02, 2.09], "C7–Ir(s)": [2.04, 2.06, 2.06], "O8–Ir(s)": [2.11, 2.12]}, "own_bonds_Å": {"C1–C2": 1.41, "C2–H3": 1.09, "C2–C4": 1.45, "C4–H5": 1.1, "C4–C7": 1.49}, "bader_charge_e": -1.16, "bader_charges_e": {"C1": -0.38, "C2": 0.0, "H3": 0.08, "C4": -0.1, "H5": 0.08, "H6": 0.39, "C7": -0.37, "O8": -0.85}, "work_function_eV": {"clean": 5.75, "with_it": 5.02}, "d_band_centre_of_the_bonded_atoms_when_clean_eV": -2.13, "largest_move_of_a_slab_atom_Å": 0.19, "wavenumbers_cm-1": "1569i 144 223 280 317 379 412 458 467 497 564 586 725 757 871 987 1021 1128 1164 1227 1311 1340 3016 3065", "structure_Å": "C1 0.00 0.00 1.33; C2 -0.28 -0.78 2.47; H3 -0.95 -0.43 3.27; C4 0.38 -2.07 2.56; H5 0.69 -2.44 3.55; H6 -0.71 -2.94 2.30; C7 1.19 -2.33 1.34; O8 -1.38 -3.70 1.55; Ir(s) -1.48 -0.75 0.05; Ir(s) 1.37 -0.77 0.05; Ir(s) -0.05 1.62 0.14; Ir(s) -0.08 -3.20 -0.04; Ir(s) 2.68 -3.16 0.18; Ir(s) -2.80 -3.13 0.08"}}, "run_times": ["a search for a fragment's poses with the learned potential PET-MAD (103 atoms): 649 s on 16 vCPUs (AMD EPYC).", "a search for a step's saddles with the learned potential PET-MAD (104 atoms): 545 s on 16 vCPUs (AMD EPYC).", "rev-vdW-DF2 search for a saddle and its ends in our DFT code, with the learned potential PET-MAD choosing the steps, 2 runs (104 atoms): 722 to 2,221 s each on 16 vCPUs (AMD EPYC).", "rev-vdW-DF2 relaxation of a slab in our DFT code (96 atoms): 58 s on 16 vCPUs (AMD EPYC).", "rev-vdW-DF2 single point on a slab in our DFT code, with a search for lower electronic states, 3 runs (96 to 104 atoms): 30 to 592 s each on 16 vCPUs (AMD EPYC).", "r²SCAN+rVV10 single point on a slab in our DFT code, with a search for lower electronic states, 2 runs (96 to 104 atoms): 206 to 373 s each on 16 vCPUs (AMD EPYC).", "optB88-vdW single point on a slab in our DFT code, with a search for lower electronic states, 2 runs (96 to 104 atoms): 52 to 112 s each on 16 vCPUs (AMD EPYC).", "RPBE single point on a slab in our DFT code, with a search for lower electronic states, 2 runs (96 to 104 atoms): 39 to 94 s each on 16 vCPUs (AMD EPYC).", "searches for saddles and their ends with a learned potential, and not DFT (104 atoms): 5 s on one shared H100.", "rev-vdW-DF2 force constants of an adsorbate by finite differences in our DFT code, 2 runs (104 atoms): 760 to 833 s each on 16 vCPUs (AMD EPYC)."]}